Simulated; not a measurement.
{"formula": "BiOI", "space_group": "P4/nmm", "property": "the optical frequencies, with the atoms that move in each", "method": {"name": "lattice dynamics at Γ, starting from the crystal as relaxed in revPBE+D3", "program": "our DFT code", "run_in": "revPBE+D3", "as_run": ["Our DFT code calculated the vibrations at Γ by perturbation theory in revPBE+D3, for the relaxed crystal."], "in_general": "The harmonic frequencies at the zone centre of the primitive cell are calculated in the ground state's own method and magnetic order, for a metal or an insulator. They leave out the longitudinal shift, anharmonicity and the rest of the zone, so they can't show that a crystal is stable. Against 15 or more crystals' measurements, r²SCAN's and HSE06's highest frequency was typically 2 or 3% off, more if soft. Our DFT code gives the force constants, or VASP the forces on displaced atoms, from which our own scripts take them. The scripts impose the crystal's symmetry and the acoustic sum rule, and find the modes."}, "notes": ["Our DFT code calculated the vibrations at Γ by perturbation theory in revPBE+D3, for the relaxed crystal."], "values": {"lowest_optical_vibration_at_Γ_in_cm⁻¹": 54, "highest_vibration_at_Γ_without_the_longitudinal_shift_in_cm⁻¹": 427}, "structure": {"origin_choice": 2, "cell": {"a": 3.999, "c": 8.955}, "sites": [["Bi", "2c", 0.25, 0.25, 0.1384], ["O", "2a", 0.75, 0.25, 0], ["I", "2c", 0.25, 0.25, 0.6595]], "relaxed_in": "revPBE+D3", "starting_structure": "a measured one from the Crystallography Open Database"}, "notes_on_the_results": {"notes": ["Optical vibrations at Γ in cm⁻¹, each with the element that has the largest share of its kinetic energy: 54 (×2, 62% I), 64 (×2, 90% Bi), 70 (×2, 90% I), 93 (64% I), 94 (91% I), 152 (91% Bi), 248 (×2, 95% O), 352 (100% O), 400 (×2, 100% O), 427 (95% O). In a polar crystal these are the transverse frequencies.", "Each element's frequency in cm⁻¹, if one of its atoms moved in every primitive cell, all in step, with the other atoms held, as a root mean square over sites and directions: Bi 89, O 350 and I 74. That leaves out the forces between an atom and its own copies, the nearest 4.0 Å away, so an atom that moved alone could be far faster. The root mean square of all the frequencies at Γ, with the three acoustic ones as zero, is 213 cm⁻¹."]}, "run_times": {"this_calculation": ["Our DFT code, revPBE+D3 DFPT Γ-point phonons with their ground state (6 atoms, 100 k-points): 48 s on 4 vCPUs (Intel Xeon)."]}}